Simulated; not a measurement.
{"formula": "Cu6Zn2Al", "space_group": "C2/m", "property": "electric field gradients and quadrupole couplings", "method": {"name": "r²SCAN", "program": "dft", "known_error": "In our tests on 74 crystals, 83 quadrupole couplings of various elements lay typically 10% from the measured ones, and within 25% four times in five, though small ones can be far off."}, "notes": ["The gradients are for atoms at rest. Vzz is the tensor's principal value of largest size. A coupling is the size of eQVzz/h, for the isotope's tabulated quadrupole moment Q (Stone, IAEA, INDC(NDS)-0833, 2021). A site's number counts its element's sites in the structure's order."], "caution": "Some of these results are doubtful; see the notes after them.", "structure": {"cell": {"a": 7.921, "b": 3.762, "c": 7.653, "beta": 105.49}, "sites": [["Cu", "4i", 0.0037, 0, 0.3358], ["Cu", "4i", 0.3353, 0, 0.1109], ["Cu", "4i", 0.3367, 0, 0.4448], ["Zn", "4i", 0.3254, 0, 0.7671], ["Al", "2a", 0, 0, 0]], "relaxed_in": "r²SCAN", "starting_structure": "a calculated one from the Alexandria database"}, "values": {"sites": {"Cu1": {"Vzz_1e21_V_per_m2": 1.07, "asymmetry": 0.67, "Vzz_axis": "at 64° to its shortest bond (to Zn)", "isotope": "63Cu", "quadrupole_coupling_size_MHz": 5.7, "highest_NQR_line_MHz": 3.06}, "Cu2": {"Vzz_1e21_V_per_m2": 2.1, "asymmetry": 0.49, "Vzz_axis": "at 63° to its shortest bond (to Cu)", "isotope": "63Cu", "quadrupole_coupling_size_MHz": 11.2, "highest_NQR_line_MHz": 5.79}, "Cu3": {"Vzz_1e21_V_per_m2": 0.72, "asymmetry": 0.02, "Vzz_axis": "towards a neighbouring Cu", "isotope": "63Cu", "quadrupole_coupling_size_MHz": 3.85, "highest_NQR_line_MHz": 1.93}, "Zn": {"Vzz_1e21_V_per_m2": -0.26, "asymmetry": 0.79, "isotope": "67Zn", "quadrupole_coupling_size_MHz": 0.766, "highest_NQR_line_MHz": 0.21}, "Al": {"Vzz_1e21_V_per_m2": -0.46, "asymmetry": 0.26, "isotope": "27Al", "quadrupole_coupling_size_MHz": 1.63, "highest_NQR_line_MHz": 0.484}}}, "ground_state": {"method": "r²SCAN", "program": "dft", "energy_above_hull_meV_per_atom": 38, "magnetic_order": "none"}, "notes_on_the_results": {"notes": ["At Cu1, a coarser mesh of k-points changes the gradient by 5%.", "At Cu2, a coarser mesh of k-points changes the gradient by 10%.", "At Cu3, a coarser mesh of k-points changes the gradient by 8%.", "By Löwdin's projections, Cu1's d orbitals hold 9.79 electrons, and dxy + dx²−y² − (dxz + dyz)/2 − dz² is +0.01, with z along the axis of Vzz; Cu2's d orbitals hold 9.77 electrons, and dxy + dx²−y² − (dxz + dyz)/2 − dz² is +0.02, with z along the axis of Vzz; Cu3's d orbitals hold 9.81 electrons, and dxy + dx²−y² − (dxz + dyz)/2 − dz² is 0.00, with z along the axis of Vzz. These counts move charge from anions to cations, so they compare only between sites with like neighbours, and to about 0.03 electron. A positive imbalance makes Vzz more positive, but uneven p orbitals, which aren't counted, often outweigh it.", "At Zn and Al, a coarser mesh of k-points may change the gradient by up to a quarter, or by 0.04 × 10²¹ V/m² where it is small."]}, "run_times": {"this_property": ["r²SCAN single point with electric field gradients, 2 runs (9 atoms): 24 s (1,920 k-points) and 60 s (3,888 k-points) on 16 vCPUs (AMD EPYC).", "r²SCAN single point (9 atoms, 800 k-points): 21 s on 16 vCPUs (AMD EPYC).", "Together these used 28 vCPU-minutes."]}}